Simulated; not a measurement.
{"formula": "La2CuS4", "space_group": "P2_1/c", "property": "Seebeck coefficient against doping and temperature", "of": {"carriers": "electrons"}, "method": {"name": "Boltzmann equation at a constant relaxation time, on r²SCAN's bands with spin–orbit coupling", "program": "The DFT code and BoltzTraP2 26.3.1", "known_error": "In our only tests with gaps over 1 eV in r²SCAN, on three oxides and TiCoSb, whose gaps reach 2.2 eV, it fell short of all 14 measured coefficients, typically by a third. Our checks add no k-points between the lines that a note describes, so a value can occasionally be off by several times what they show, above all where many bands cross near an edge, as in a supercell."}, "notes": ["Each mass is that of one parabolic band with as many electrons and the same conductivity or Seebeck coefficient.", "The values without an axis are for grains of all orientations side by side. In so low a symmetry the axes are the conductivity's principal ones, which are found anew at each doping and temperature.", "While one sign of carrier conducts, the coefficient depends on how the relaxation time changes with energy, and not on its length. The second set of values has scattering in proportion to the density of states, which in doped crystals missed measurements by more, nearly always falling short, and sometimes had the wrong sign.", "The highest power factor is sought among the dopings of 10¹⁷ to 10²¹ per cm³ that give the coefficient the carriers' own sign, and leave the Fermi level within 0.5 eV of the gap.", "Doping only moves the Fermi level in the static crystal's bands, which is crude at 10²¹ per cm³. Phonon drag and polarons are left out, and whether the crystal can be so doped or so heated isn't calculated.", "The remaining notes are on the crystal's structure and ground state.", "r²SCAN puts Cu's and Ag's filled d levels too high, so such a compound's gap is typically 0.6 to 1.1 eV too narrow, and can close."], "caution": "The crystal's structure or ground state is in some doubt; see the notes after the results.", "values": {"net_doping_per_cm3": [1e+18, 1e+19, 1e+20, 1e+21], "seebeck_coefficient_microvolt_per_K": {"300 K": [-681, -483, -288, -105], "600 K": [-741, -542, -344, -145], "900 K": [-765, -567, -368, -166]}, "seebeck_coefficient_with_scattering_by_density_of_states_microvolt_per_K": {"300 K": [-626, -429, -240, -100], "600 K": [-724, -525, -329, -142], "900 K": [-762, -565, -367, -172]}, "seebeck_coefficient_by_axis_microvolt_per_K": {"best conducting": {"300 K": [-681, -482, -286, -103], "600 K": [-739, -540, -342, -142], "900 K": [-762, -563, -365, -162]}, "second": {"300 K": [-682, -484, -290, -110], "600 K": [-744, -545, -347, -147], "900 K": [-770, -571, -373, -172]}, "third": {"300 K": [-679, -481, -285, -104], "600 K": [-741, -543, -345, -148], "900 K": [-766, -568, -370, -168]}}, "conductivity_over_relaxation_time_1e18_per_ohm_m_s": {"300 K": [0.0094, 0.093, 0.91, 7.6], "600 K": [0.0073, 0.073, 0.72, 6.5], "900 K": [0.0061, 0.061, 0.61, 5.5]}, "conductivity_over_relaxation_time_by_axis_1e18_per_ohm_m_s": {"best conducting": {"300 K": [0.015, 0.15, 1.5, 12], "600 K": [0.012, 0.12, 1.2, 10], "900 K": [0.0097, 0.096, 0.95, 8.6]}, "second": {"300 K": [0.0099, 0.098, 0.95, 8.4], "600 K": [0.0079, 0.079, 0.78, 7.1], "900 K": [0.0067, 0.067, 0.66, 6.1]}, "third": {"300 K": [0.0031, 0.031, 0.3, 2.4], "600 K": [0.0024, 0.024, 0.23, 2.1], "900 K": [0.002, 0.02, 0.2, 1.8]}}, "undoped_seebeck_coefficient_microvolt_per_K": {"900 K": 162}, "undoped_seebeck_coefficient_with_scattering_by_density_of_states_microvolt_per_K": {"900 K": 506}, "undoped_seebeck_coefficient_by_axis_microvolt_per_K": {"best conducting": {"900 K": 52}, "second": {"900 K": 508}, "third": {"900 K": -298}}, "undoped_conductivity_over_relaxation_time_1e18_per_ohm_m_s": {"900 K": 0.00011}, "undoped_conductivity_over_relaxation_time_by_axis_1e18_per_ohm_m_s": {"best conducting": {"900 K": 0.00016}, "second": {"900 K": 0.00013}, "third": {"900 K": 5.6e-05}}, "undoped_carriers_of_each_sign_per_cm3": {"900 K": 7800000000000000.0}, "fermi_level_above_the_conduction_band_bottom_eV": {"300 K": [-0.14, -0.08, -0.02, 0.06], "600 K": [-0.34, -0.22, -0.1, 0.04], "900 K": [-0.55, -0.37, -0.19, 0.01]}, "conductivity_mass_in_electron_masses": {"300 K": [3.0, 3.0, 3.1, 3.7], "600 K": [3.8, 3.9, 3.9, 4.3], "900 K": [4.6, 4.6, 4.7, 5.1]}, "seebeck_mass_in_electron_masses": {"300 K": [4.3, 4.3, 4.3, 3.8], "600 K": [3.4, 3.4, 3.4, 2.9], "900 K": [2.7, 2.7, 2.7, 2.4]}, "highest_power_factor_over_relaxation_time_1e10_W_per_m_K2_s": {"300 K": 10, "600 K": 15, "900 K": 16}, "doping_at_that_power_factor_per_cm3": {"300 K": 4e+20, "600 K": 6e+20, "900 K": 7e+20}, "seebeck_coefficient_at_that_power_factor_microvolt_per_K": {"300 K": -170, "600 K": -188, "900 K": -194}, "gap_of_these_bands_eV": 1.81}, "structure": {"cell": {"a": 7.76, "b": 7.584, "c": 10.919, "beta": 104.66}, "sites": [["La", "4e", 0.0295, 0.1251, 0.3249], ["La", "4e", 0.4404, 0.2021, 0.139], ["Cu", "4e", 0.1776, 0.6163, 0.4959], ["S", "4e", 0.0539, 0.2123, 0.5867], ["S", "4e", 0.2527, 0.605, 0.707], ["S", "4e", 0.2903, 0.0675, 0.875], ["S", "4e", 0.3897, 0.5548, 0.0259]], "relaxed_in": "r²SCAN", "starting_structure": "a measured one from the Crystallography Open Database"}, "ground_state": {"method": "r²SCAN", "program": "dft", "energy_above_hull_meV_per_atom": 1, "magnetic_order": "none"}, "notes_on_the_results": {"notes": ["The bands have a gap of 1.81 eV, against a gap of 1.81 eV without spin–orbit coupling. r²SCAN puts empty f bands too low and filled ones too high, so these results would be unreliable if the narrow f bands of La lay near a band edge, which this calculation doesn't tell.", "Within 0.3 eV of their bottom, the conduction bands have minima at a point near k = (0.37, 0, −0.39) (2 valleys) and at the zone-boundary point k = (0, 0.5, 0) (one valley, 0.10 eV higher). Here k is in the reciprocal axes of the conventional cell. Valleys with a barrier of under 15 meV between them count as one. Where two bands cross, the interpolation can make the crossing look like a valley.", "The sums count the calculated bands' states within 1.2 eV of the band edges, with BoltzTraP2's limit on the Fermi function's argument (fd._FD_XMAX) set to 60. For the second set, our script finds the mean squared velocity at each energy in bins of 0.005 meV, on up to eight randomly shifted k-meshes.", "BoltzTraP2 interpolated the bands from 447 k-points that symmetry leaves distinct, and misses further points near the edges by about 1 meV. The crystal's lattice planes lie up to 10.6 Å apart, so each k-point near a band edge was put on a line of 12 across the zone, at right angles to those planes. As a check, the sums were repeated with lines of half as many, and with a Fourier series that is smoother from one line to the next, each time with other random shifts. That changes the given tables of Seebeck coefficients and conductivities by 3% or less, with a coefficient's size taken as at least 86 μV/K and at most 500.", "The undoped values hang on the gap, and the coefficient above all on the assumption that electrons and holes have the same relaxation time. At 900 K they hold only for a perfect crystal, since a real one's defects can outnumber so few carriers. At 300 and 600 K so few carriers cross the gap that they aren't given.", "The remaining notes are on the crystal's structure and ground state.", "Learned potentials relaxed some other structures of this formula and put them higher, and DFT didn't calculate them, so one may still be lower."]}, "run_times": {"this_property": ["r²SCAN+SOC single point with band energies, 3 runs (28 atoms, 18 k-points): from 56 s (bands at 26 k-points) to 3.9 min (bands at 134 k-points) on 16 vCPUs (AMD EPYC), summing to 5.9 min.", "r²SCAN+SOC single point with band energies, 3 runs (28 atoms, 18 k-points): from 5.4 min to 12 min (both of those: bands at 99 k-points) on 16 vCPUs (Intel Xeon), summing to 24 min.", "BoltzTraP2, band interpolation and Boltzmann transport, 3 runs (28 atoms, 40 bands): from 10 s (447 irreducible k-points) to 13 s (291 irreducible k-points) on 4 vCPUs (AMD EPYC), summing to 35 s.", "BoltzTraP2, band interpolation and search for valleys (28 atoms, 40 bands, 155 irreducible k-points): 2 s on 4 vCPUs (AMD EPYC).", "Together these used 8.1 vCPU-hours."]}}